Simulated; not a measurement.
{"formula": "WO2F2", "space_group": "Cmcm", "property": "Seebeck coefficient against doping and temperature", "of": {"carriers": "holes"}, "method": {"name": "Boltzmann equation at a constant relaxation time, on HSE06's bands with spin–orbit coupling, as our own script fitted them to its levels and r²SCAN's", "program": "The DFT code and BoltzTraP2 26.3.1", "known_error": "In our only tests with gaps over 1 eV in r²SCAN, on three oxides and TiCoSb, whose gaps reach 2.2 eV, it fell short of all 14 measured coefficients, typically by a third. Our checks add no k-points between the lines that a note describes, so a value can occasionally be off by several times what they show, above all where many bands cross near an edge, as in a supercell."}, "notes": ["Each mass is that of one parabolic band with as many holes and the same conductivity or Seebeck coefficient.", "While one sign of carrier conducts, the coefficient depends on how the relaxation time changes with energy, and not on its length. The second set of values has scattering in proportion to the density of states, which in doped crystals missed measurements by more, nearly always falling short, and sometimes had the wrong sign.", "The highest power factor is sought among the dopings of 10¹⁷ to 10²¹ per cm³ that give the coefficient the carriers' own sign, and leave the Fermi level within 0.5 eV of the gap.", "Doping only moves the Fermi level in the static crystal's bands, which is crude at 10²¹ per cm³. Phonon drag and polarons are left out, and whether the crystal can be so doped or so heated isn't calculated.", "The remaining notes are on the crystal's structure and ground state.", "In a wide-gap oxide of Ti, V, Nb, Ta, Mo or W, the gap in r²SCAN+rVV10 is typically 0 to 15% below the measured edge of absorption, by our tests.", "With spin–orbit coupling a gap in r²SCAN+rVV10 is usually too narrow, so it needn't be nearer the real one than the gap without."], "caution": "Some of these results are doubtful; see the notes after them.", "structure": {"cell": {"a": 5.44, "b": 5.481, "c": 8.343}, "sites": [["W", "4c", 0, 0.1834, 0.25], ["O", "8g", 0.2485, 0.9797, 0.25], ["F", "8f", 0, 0.2532, 0.0323]], "relaxed_in": "r²SCAN+rVV10", "starting_structure": "a calculated one from the Materials Project"}, "values": {"net_doping_per_cm3": [1e+18, 1e+19, 1e+20, 1e+21], "seebeck_coefficient_microvolt_per_K": {"300 K": [656, 458, 259, 74], "600 K": [716, 517, 319, 125], "900 K": [751, 552, 354, 158]}, "seebeck_coefficient_with_scattering_by_density_of_states_microvolt_per_K": {"300 K": [655, 456, 258, 72], "600 K": [713, 514, 316, 122], "900 K": [747, 548, 350, 153]}, "seebeck_coefficient_by_axis_microvolt_per_K": {"a": {"300 K": [656, 458, 259, 74], "600 K": [716, 517, 319, 124], "900 K": [750, 552, 354, 157]}, "b": {"300 K": [656, 458, 259, 74], "600 K": [716, 517, 319, 125], "900 K": [751, 553, 354, 158]}, "c": {"300 K": [null, null, null, null], "600 K": [null, null, null, null], "900 K": [null, null, null, null]}}, "conductivity_over_relaxation_time_1e18_per_ohm_m_s": {"300 K": [0.018, 0.18, 1.8, 17], "600 K": [0.017, 0.17, 1.7, 17], "900 K": [0.017, 0.17, 1.7, 17]}, "conductivity_over_relaxation_time_by_axis_1e18_per_ohm_m_s": {"a": {"300 K": [0.028, 0.28, 2.8, 27], "600 K": [0.027, 0.27, 2.7, 27], "900 K": [0.027, 0.27, 2.7, 27]}, "b": {"300 K": [0.025, 0.25, 2.5, 24], "600 K": [0.025, 0.25, 2.5, 24], "900 K": [0.024, 0.24, 2.4, 24]}, "c": {"300 K": [null, null, null, null], "600 K": [null, null, null, null], "900 K": [null, null, null, null]}}, "fermi_level_below_the_valence_band_top_eV": {"300 K": [-0.15, -0.09, -0.02, 0.09], "600 K": [-0.33, -0.21, -0.08, 0.08], "900 K": [-0.52, -0.34, -0.16, 0.06]}, "conductivity_mass_in_electron_masses": {"300 K": [1.6, 1.6, 1.6, 1.6], "600 K": [1.6, 1.6, 1.6, 1.7], "900 K": [1.6, 1.6, 1.7, 1.7]}, "seebeck_mass_in_electron_masses": {"300 K": [3.5, 3.5, 3.4, 2.6], "600 K": [2.8, 2.8, 2.7, 2.4], "900 K": [2.4, 2.4, 2.4, 2.2]}, "highest_power_factor_over_relaxation_time_1e10_W_per_m_K2_s": {"300 K": 14, "600 K": 28, "900 K": 42}, "doping_at_that_power_factor_per_cm3": {"300 K": 3e+20, "600 K": 6e+20, "900 K": 9e+20}, "seebeck_coefficient_at_that_power_factor_microvolt_per_K": {"300 K": 168, "600 K": 168, "900 K": 170}, "gap_of_these_bands_eV": 4.02}, "ground_state": {"method": "r²SCAN+rVV10", "program": "dft", "energy_above_hull_meV_per_atom": 0, "magnetic_order": "none"}, "notes_on_the_results": {"notes": ["The bands are r²SCAN's, corrected by a fit to HSE06's own levels at 48 k-points. Near the edges the fit misses a point that is left out of it by about 1 meV, on average.", "The bands have a gap of 4.02 eV, against a gap of 3.04 eV in r²SCAN with spin–orbit coupling.", "Within 0.3 eV of their top, the valence bands have maxima at the zone-boundary point k = (0, 1, 0.5) (one valley, shared by 2 bands). Here k is in the reciprocal axes of the conventional cell. Valleys with a barrier of under 15 meV between them count as one. Where two bands cross, the interpolation can make the crossing look like a valley.", "The sums count the calculated bands' states within 1.2 eV of the band edges, with BoltzTraP2's limit on the Fermi function's argument (fd._FD_XMAX) set to 60. For the second set, our script finds the mean squared velocity at each energy in bins of 0.005 meV, on up to eight randomly shifted k-meshes.", "BoltzTraP2 interpolated the bands from 521 k-points that symmetry leaves distinct, and misses further points near the edges by about 1 meV. The crystal's lattice planes lie up to 8.3 Å apart, so each k-point near a band edge was put on a line of 12 across the zone, at right angles to those planes. As a check, the sums were repeated with lines of half as many, and with a Fourier series that is smoother from one line to the next, each time with other random shifts. That changes the given tables of Seebeck coefficients and conductivities by 5% or less, with a coefficient's size taken as at least 86 μV/K and at most 500. Any that it changes by over 5%, or doesn't give, is null, as is an axis's coefficient wherever its conductivity is. So is any mass or power factor that rests on one, or itself changes by over 10%, or whose best doping isn't settled. The values along an axis are null wherever it conducts under 2% as well as the best, since the fit's errors of a few meV can exceed the bands' own dispersion along it.", "The values without an axis are for grains of all orientations side by side. It can conduct under 5% as well along c as it does at best, so the coefficient there is of little use."]}, "run_times": {"this_property": ["r²SCAN single point, 2 runs (10 atoms): 6 s (72 k-points) and 8 s (300 k-points) on 4 vCPUs (AMD EPYC).", "r²SCAN single point with band energies, 2 runs (10 atoms, 72 k-points): 5 s (bands at 18 k-points) and 9 s (bands at 103 k-points) on 4 vCPUs (AMD EPYC).", "r²SCAN+SOC single point with band energies, 5 runs (10 atoms, 72 k-points): from 7 s (bands at 18 k-points) to 18 s (bands at 122 k-points) on 16 vCPUs (AMD EPYC), summing to 64 s.", "Gaussian-process model of a hybrid's correction to the bands, 3 runs: 1 to 2 s each on 4 vCPUs (Intel Xeon), summing to 5 s.", "HSE06+SOC single point with band energies, 2 runs (10 atoms, 75 k-points, light settings): 46 s (bands at 12 k-points) and 53 s (bands at 18 k-points) on 16 vCPUs (AMD EPYC).", "r²SCAN+SOC single point with band energies, 2 runs (10 atoms, 72 k-points): 11 s (bands at 100 k-points) and 22 s (bands at 99 k-points) on 16 vCPUs (Intel Xeon).", "BoltzTraP2, band interpolation and Boltzmann transport, 3 runs (10 atoms, 9 bands): from 17 s (368 irreducible k-points) to 20 s (521 irreducible k-points) on 4 vCPUs (AMD EPYC), summing to 57 s.", "BoltzTraP2, band interpolation and search for valleys (10 atoms, 9 bands, 328 irreducible k-points): 3 s on 4 vCPUs (AMD EPYC).", "Together these used 58 vCPU-minutes."]}}